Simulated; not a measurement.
{"formula": "Be2SeS", "space_group": "I-42d", "property": "quasiparticle band gap", "method": {"name": "G₀W₀ from r²SCAN, without phonons or spin–orbit coupling, but for the values that name the coupling", "program": "dft", "known_error": "In our tests on 44 semiconductors without heavy atoms, none an oxide, G₀W₀ from r²SCAN missed the measured band gap by 0.15 eV on average, and was more often too wide."}, "notes": ["For the gap with spin–orbit coupling, each band edge is moved as the coupling moves it in r²SCAN.", "Excitons absorb light below this gap: by some tens of meV in a covalent semiconductor, by up to several tenths of an eV in an oxide, and by 1 to 4 eV where molecular ions or separate groups, such as NO₂⁻ or VO₄³⁻, hold them.", "The DFT code gives the quasiparticle levels, and our own scripts extrapolate them in plane waves and k-points and interpolate them onto a denser mesh of k-points.", "Coordinates of k are in the reciprocal axes of the conventional cell."], "caution": "Some of these results are doubtful; see the notes after them.", "structure": {"cell": {"a": 5.015, "c": 10.022}, "sites": [["Be", "8d", 0.268, 0.25, 0.125], ["Se", "4a", 0, 0, 0], ["S", "4b", 0, 0, 0.5]], "relaxed_in": "r²SCAN", "starting_structure": "a calculated one from the Alexandria database"}, "values": {"band_gap_eV": 4.48, "gap_type": "direct, or nearly so", "valence_top_at": "Γ", "conduction_bottom_at": "Γ", "least_direct_gap_eV": 4.48, "numerical_error_eV": 0.07, "quasiparticle_weight_at_valence_top": 0.81, "quasiparticle_weight_at_conduction_bottom": 0.83, "gap_between_the_same_states_in_r²SCAN_eV": 3.27, "gap_between_the_same_states_with_bare_exchange_eV": 9.5, "band_gap_with_spin_orbit_eV": 4.41, "least_direct_gap_with_spin_orbit_eV": 4.41}, "ground_state": {"method": "r²SCAN", "program": "dft", "energy_above_hull_meV_per_atom": 10, "band_gap_eV": 3.27, "magnetic_order": "none"}, "notes_on_the_results": {"notes": ["Other k-points, in another valley or along a flat band, lie so near an edge in energy that whether the gap is direct is too close to tell. Taken at face value, the conduction band is 0.01 eV higher at the zone-boundary point k = (0, 0, 1) than at Γ.", "On 64 k-points, with the screening and the empty bands cut off at 100 eV, G₀W₀'s gap is an unconverged 4.13 eV. Extrapolating the mesh, from 16 and 64 points, changes that by +0.03 eV. Extrapolating the basis, by runs with harder PAW files and cutoffs of up to 260 eV on a coarser mesh, and by a remainder that is fitted to higher cutoffs in small cells, changes it by +0.32 eV. The numerical error is about ±0.07 eV, mostly from the basis."]}, "run_times": {"this_property": ["G₀W₀@r²SCAN quasiparticle energies with their ground state, 6 runs (8 atoms): from 10 s (2×2×2 k-mesh, 312 bands, 100 eV screening cutoff) to 51 s (2×2×2 k-mesh, 1,230 bands, 260 eV screening cutoff) on 4 vCPUs (AMD EPYC), summing to 2.6 min.", "r²SCAN single point with band energies (8 atoms, 75 k-points, bands at 7 k-points): 9 s on 4 vCPUs (AMD EPYC).", "r²SCAN+SOC single point with band energies (8 atoms, 75 k-points, with a search for the band edges over many further k-points): 9 s on 16 vCPUs (AMD EPYC).", "Together these used 13 vCPU-minutes."]}}